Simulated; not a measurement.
{"material": "amorphous SiO₂/largely crystalline HfO₂ with an oxide layer of Pr", "family": "dipole layers between amorphous silica and largely crystalline hafnia", "design": {"dopant": "Pr", "codopant": null, "share": 50}, "added_cations_1e14_per_cm2": {"Pr": 7.26}, "method": "Learned potentials made this structure. NEP89 quenched the two films, and PET-MAD relaxed them, and then, with every mass set to 25 u, melted the middle of the stack at 5000 K, held it at 3200 K for 4.5 ps, cooled it to 1400 K in 9 ps and then to 100 K, and relaxed it. r²SCAN in our DFT code at 500 eV (PAW, Γ point, dipole correction) then relaxed it for up to 12 steps, towards 0.12 eV/Å. Atoms tagged 0 stayed where the potentials put them, and those tagged 2 moved as one body. The undoped stacks' and crystalline oxides' values were calculated beforehand in our DFT code, with the same PAW files. A threshold shift is the vacuum step of a blank, which is the same stack with a layer of HfO₂, less this stack's. The learned potential is poor for open 4f shells, so it melted La in place of Pr, and only the DFT relaxation tells the two apart. There Pr is trivalent, with its 4f electrons held in the core, so their levels are left out of the gap.", "check_against_measurements": "This method missed its check: for six elements, differences between mean shifts were 0.32 V off, where 0.25 was allowed and predicting no change gives 0.44. That supports a large change's direction, and not its size. The other quantities are unchecked. No measured shift was compared for Pr.", "limits": "There is no silicon channel, gate metal or fixed charge, and the layer was put at the interface by hand. The potentials have no explicit long-range electrostatics. PET-MAD's energies favour large dipoles more than r²SCAN's do, so it probably exaggerates differences between layers. The slab's free faces can set its gap. The melt's height is fixed by an assumed volume for each oxide, which the added thickness mostly repeats.", "note": "This is one small glass. Its step scatters from glass to glass by 0.6 to 1.2 V, depending on the layer, so only the mean of many is a prediction. A state's shares are as our DFT code divides it among the atoms, and another division would give other shares.", "caution": "Some of these results are doubtful; see the notes after them.", "zero_of_the_shifts": "The blank only adds HfO₂ to HfO₂, which should shift nothing, yet its vacuum step lies 0.26 ± 0.05 V from that of the stack with no layer, for an unknown cause. So the zero of these shifts is unsure by about that much, and those from the blank were mostly more negative than the measured ones.", "threshold_shift_of_all_cells_V": {"mean": -0.682, "standard_error": 0.071, "cells": 128, "mean_from_the_stack_with_no_layer": -0.417}, "r2SCAN": {"vacuum_step_hafnia_less_silica_eV": -1.175, "slab_gap_eV": 3.896, "highest_filled_state_shares": {"O": 0.95, "Si": 0.01, "Hf": 0.02, "Pr": 0.03}, "lowest_empty_state_shares": {"O": 0.38, "Si": 0.0, "Hf": 0.61, "Pr": 0.0}, "threshold_shift_V": -0.749, "largest_force_left_eV_per_angstrom": 0.107, "dopants": {"Pr": {"effective_coordination_number": 5.45, "oxygen_bond_angstrom": 2.419, "share_of_its_oxygens_on_Si": 0.52, "share_of_its_oxygens_on_Hf": 0.48}}, "Si_O_Si_bridges": 42, "oxygens_on_one_Si": 12, "O_O_bonds": 0}, "structure_from_the_learned_potentials": {"cell_angstrom": [10.5, 10.5, 29.0], "elements": "O O O O O Si O Si O O O O Si O Si O Si O Si O O O O Si O Si Si Si O Si O O O Si O Si Si O Si Si O O Si O O Si O Si O O O O O O O Si Si O O O O Si O O O O O O Si O O Si O O O O Hf O Hf Hf Hf Hf O O O O O O O Hf O O O O O O Hf O Hf Hf O O O O O O Hf O O O O Hf O Hf O O O Hf O Hf O O O O Hf O O O O O Hf Hf Hf O O Hf Hf O O Hf O Hf Hf Hf O O Pr O O Pr O Pr O O O Pr O Pr O Pr Pr O Pr O", "tags": "11101000101010011001111111101001000111111101001000110011101000000100001011211122222121222121112122121111212211212121222222112212221211111211211211111111111111111111", "positions_angstrom": [[3.891, 1.934, 9.999], [2.388, 7.838, 9.873], [6.176, 6.109, 11.978], [7.817, 4.798, 7.911], [0.173, 3.933, 11.929], [1.522, 1.25, 6.161], [5.402, 3.393, 7.654], [4.64, 0.647, 6.292], [6.104, 0.306, 12.863], [2.52, 8.545, 5.341], [5.331, 3.262, 11.899], [1.077, 5.396, 6.641], [4.385, 0.568, 9.347], [9.558, 6.74, 7.873], [8.636, 4.002, 6.755], [9.579, 1.168, 9.536], [0.782, 3.136, 15.469], [3.071, 0.876, 6.047], [10.462, 2.067, 8.514], [4.915, 7.424, 14.014], [1.324, 7.208, 12.288], [7.584, 6.698, 9.768], [4.019, 9.426, 12.186], [0.404, 4.404, 10.358], [10.491, 4.501, 15.226], [2.226, 6.739, 11.05], [5.5, 9.753, 11.731], [1.106, 8.886, 6.058], [8.675, 6.814, 12.145], [4.436, 5.568, 5.659], [0.708, 10.421, 5.598], [0.769, 3.106, 9.507], [4.964, 9.688, 5.658], [10.241, 6.297, 6.453], [1.336, 2.779, 5.555], [4.748, 6.319, 12.824], [7.58, 0.881, 13.329], [8.59, 1.061, 12.019], [4.066, 3.237, 10.93], [9.858, 0.581, 11.069], [2.733, 6.455, 16.223], [9.44, 4.943, 9.937], [2.011, 4.146, 6.187], [10.291, 9.586, 11.212], [1.316, 8.785, 7.685], [4.153, 4.334, 8.139], [2.719, 3.162, 11.949], [5.995, 3.208, 6.13], [0.04, 7.7, 5.675], [4.352, 5.691, 7.28], [1.566, 5.473, 10.274], [3.708, 6.465, 11.606], [7.597, 3.036, 6.024], [9.241, 5.176, 5.786], [3.023, 10.195, 9.253], [1.208, 2.728, 12.398], [7.348, 7.163, 11.357], [9.753, 3.099, 7.496], [6.648, 8.596, 11.559], [5.626, 4.54, 5.265], [3.855, 8.33, 7.58], [4.02, 8.399, 5.95], [4.667, 7.1, 5.214], [5.421, 1.825, 5.526], [1.115, 1.322, 7.706], [5.543, 10.439, 10.259], [2.792, 3.655, 7.541], [5.012, 0.698, 7.876], [2.661, 8.774, 8.602], [3.067, 4.83, 5.145], [6.054, 1.709, 16.3], [8.626, 5.834, 8.841], [2.529, 10.473, 20.039], [6.037, 5.626, 20.177], [2.523, 2.036, 23.853], [6.095, 8.376, 19.944], [4.403, 9.576, 19.716], [9.444, 3.102, 20.03], [7.772, 8.434, 23.426], [2.521, 5.847, 22.331], [0.772, 8.435, 23.429], [0.773, 3.183, 23.428], [7.773, 6.961, 22.038], [7.926, 0.402, 18.15], [0.772, 9.685, 21.844], [0.397, 0.068, 17.97], [0.773, 1.712, 22.039], [6.023, 7.289, 23.852], [0.773, 4.435, 21.846], [6.088, 6.982, 18.481], [9.52, 9.728, 23.8], [3.692, 0.596, 15.255], [2.545, 5.226, 20.008], [3.777, 7.882, 18.924], [9.521, 2.036, 23.852], [1.056, 2.595, 18.794], [4.273, 8.434, 23.429], [7.771, 1.711, 22.038], [6.106, 1.65, 18.318], [6.022, 5.847, 22.33], [6.166, 3.116, 19.858], [0.593, 5.459, 18.142], [9.496, 5.639, 20.178], [7.934, 2.918, 18.074], [2.522, 7.287, 23.855], [9.573, 0.405, 20.184], [6.021, 0.598, 22.328], [9.522, 7.287, 23.854], [7.772, 8.198, 18.092], [1.061, 7.952, 18.53], [4.27, 4.433, 21.847], [0.667, 9.545, 19.699], [7.772, 9.684, 21.842], [2.46, 6.517, 18.153], [4.27, 9.684, 21.845], [7.963, 10.412, 14.552], [2.52, 9.729, 23.803], [2.521, 0.598, 22.329], [0.772, 6.962, 22.039], [9.522, 0.599, 22.327], [6.022, 2.038, 23.853], [6.021, 4.479, 23.805], [4.754, 10.478, 17.939], [5.531, 7.59, 16.628], [7.772, 3.183, 23.429], [4.272, 1.711, 22.039], [4.468, 5.517, 18.077], [4.272, 6.96, 22.042], [7.77, 4.434, 21.845], [2.519, 4.478, 23.805], [7.806, 4.29, 19.702], [9.522, 5.848, 22.33], [7.798, 9.534, 19.666], [4.284, 5.076, 13.765], [6.07, 0.41, 20.155], [4.589, 6.096, 15.648], [4.465, 4.251, 19.653], [9.522, 4.477, 23.802], [4.154, 2.61, 18.542], [9.644, 1.733, 18.507], [6.022, 9.729, 23.802], [0.631, 4.276, 19.75], [9.514, 6.937, 18.319], [4.272, 3.183, 23.43], [0.413, 8.981, 14.372], [5.655, 4.408, 15.846], [5.472, 9.848, 15.573], [8.114, 5.065, 14.038], [10.242, 2.15, 16.349], [7.923, 3.729, 15.834], [7.326, 2.414, 13.814], [7.636, 4.142, 12.184], [0.735, 1.356, 11.665], [9.647, 7.368, 16.354], [1.031, 2.419, 13.956], [1.698, 9.533, 12.614], [9.487, 8.359, 19.871], [10.116, 6.555, 14.067], [7.764, 5.649, 18.146], [2.597, 1.28, 17.428], [4.567, 2.756, 14.569], [2.313, 3.125, 16.015], [9.639, 9.671, 16.015], [4.116, 4.416, 9.756]]}, "structure_after_r2SCAN": {"cell_angstrom": [10.5, 10.5, 29.0], "elements": "O O O O O Si O Si O O O O Si O Si O Si O Si O O O O Si O Si Si Si O Si O O O Si O Si Si O Si Si O O Si O O Si O Si O O O O O O O Si Si O O O O Si O O O O O O Si O O Si O O O O Hf O Hf Hf Hf Hf O O O O O O O Hf O O O O O O Hf O Hf Hf O O O O O O Hf O O O O Hf O Hf O O O Hf O Hf O O O O Hf O O O O O Hf Hf Hf O O Hf Hf O O Hf O Hf Hf Hf O O Pr O O Pr O Pr O O O Pr O Pr O Pr Pr O Pr O", "tags": "11101000101010011001111111101001000111111101001000110011101000000100001011211122222121222121112122121111212211212121222222112212221211111211211211111111111111111111", "positions_angstrom": [[3.933, 1.92, 9.983], [2.468, 7.791, 9.846], [6.34, 6.077, 11.867], [7.817, 4.798, 7.911], [0.224, 3.843, 11.881], [1.522, 1.25, 6.161], [5.402, 3.393, 7.654], [4.64, 0.647, 6.292], [6.257, 0.287, 12.84], [2.52, 8.545, 5.341], [5.448, 3.195, 11.844], [1.077, 5.396, 6.641], [4.42, 0.546, 9.352], [9.558, 6.74, 7.873], [8.636, 4.002, 6.755], [9.574, 1.13, 9.466], [1.15, 3.023, 15.281], [3.071, 0.876, 6.047], [10.462, 2.067, 8.514], [5.214, 7.4, 13.876], [1.508, 7.124, 12.264], [7.621, 6.745, 9.712], [4.156, 9.404, 12.165], [0.434, 4.392, 10.334], [10.862, 4.39, 15.034], [2.361, 6.668, 10.998], [5.62, 9.749, 11.695], [1.106, 8.886, 6.058], [8.833, 6.839, 12.037], [4.436, 5.568, 5.659], [0.708, 10.421, 5.598], [0.784, 3.102, 9.476], [4.964, 9.688, 5.658], [10.241, 6.297, 6.453], [1.336, 2.779, 5.555], [4.924, 6.291, 12.72], [7.811, 0.752, 13.214], [8.757, 0.729, 11.892], [4.156, 3.217, 10.904], [10.01, 0.423, 10.896], [3.261, 6.423, 16.051], [9.45, 4.923, 9.937], [2.011, 4.146, 6.187], [10.561, 9.464, 10.865], [1.316, 8.785, 7.685], [4.153, 4.334, 8.139], [2.789, 3.169, 11.872], [5.995, 3.208, 6.13], [0.04, 7.7, 5.675], [4.352, 5.691, 7.28], [1.618, 5.436, 10.238], [3.862, 6.414, 11.515], [7.597, 3.036, 6.024], [9.241, 5.176, 5.786], [3.053, 10.174, 9.285], [1.304, 2.632, 12.271], [7.483, 7.187, 11.308], [9.753, 3.099, 7.496], [6.776, 8.61, 11.522], [5.626, 4.54, 5.265], [3.855, 8.33, 7.58], [4.02, 8.399, 5.95], [4.667, 7.1, 5.214], [5.421, 1.825, 5.526], [1.115, 1.322, 7.706], [5.62, 10.451, 10.233], [2.792, 3.655, 7.541], [5.012, 0.698, 7.876], [2.661, 8.774, 8.602], [3.067, 4.83, 5.145], [6.526, 1.608, 16.059], [8.626, 5.834, 8.841], [3.121, 10.361, 19.75], [6.629, 5.516, 19.905], [3.135, 1.908, 23.58], [6.703, 8.265, 19.679], [4.99, 9.446, 19.454], [10.013, 2.998, 19.762], [8.384, 8.306, 23.153], [3.133, 5.719, 22.058], [1.384, 8.307, 23.156], [1.384, 3.055, 23.156], [8.385, 6.832, 21.765], [8.498, 0.294, 17.872], [1.384, 9.557, 21.571], [0.932, -0.074, 17.674], [1.385, 1.584, 21.766], [6.635, 7.16, 23.58], [1.385, 4.307, 21.573], [6.702, 6.883, 18.212], [10.132, 9.6, 23.527], [4.039, 0.529, 15.098], [3.143, 5.092, 19.76], [4.391, 7.749, 18.691], [10.133, 1.908, 23.579], [1.608, 2.458, 18.538], [4.885, 8.305, 23.157], [8.383, 1.583, 21.765], [6.636, 1.546, 18.058], [6.633, 5.719, 22.058], [6.725, 3.002, 19.618], [1.187, 5.328, 17.901], [10.092, 5.514, 19.923], [8.443, 2.808, 17.847], [3.134, 7.159, 23.582], [10.157, 0.295, 19.922], [6.633, 0.47, 22.055], [10.134, 7.158, 23.581], [8.383, 8.128, 17.819], [1.659, 7.821, 18.358], [4.882, 4.305, 21.574], [1.247, 9.45, 19.429], [8.384, 9.556, 21.57], [3.036, 6.405, 17.96], [4.882, 9.555, 21.572], [8.158, 10.279, 14.449], [3.132, 9.6, 23.53], [3.133, 0.47, 22.056], [1.384, 6.833, 21.766], [10.134, 0.471, 22.054], [6.634, 1.91, 23.58], [6.633, 4.351, 23.532], [5.29, 10.346, 17.675], [6.144, 7.483, 16.373], [8.384, 3.055, 23.156], [4.884, 1.583, 21.767], [5.061, 5.408, 17.793], [4.884, 6.832, 21.769], [8.382, 4.306, 21.572], [3.131, 4.35, 23.533], [8.369, 4.176, 19.439], [10.134, 5.72, 22.057], [8.387, 9.434, 19.408], [4.531, 5.036, 13.665], [6.657, 0.293, 19.879], [5.095, 5.98, 15.495], [5.05, 4.144, 19.382], [10.133, 4.349, 23.529], [4.711, 2.509, 18.282], [10.182, 1.638, 18.247], [6.634, 9.601, 23.529], [1.218, 4.137, 19.487], [10.127, 6.805, 18.111], [4.884, 3.055, 23.157], [0.525, 8.957, 14.15], [6.116, 4.26, 15.583], [5.823, 9.701, 15.332], [8.431, 5.06, 13.93], [10.615, 2.066, 16.185], [8.35, 3.522, 15.594], [7.687, 2.333, 13.586], [7.802, 4.189, 12.079], [0.844, 1.27, 11.504], [10.206, 7.248, 16.179], [1.199, 2.221, 13.804], [1.814, 9.469, 12.433], [10.07, 8.257, 19.625], [10.368, 6.489, 13.946], [8.354, 5.551, 17.896], [3.129, 1.146, 17.207], [4.932, 2.648, 14.372], [2.704, 2.988, 15.741], [9.879, 9.537, 15.94], [4.166, 4.406, 9.749]]}, "notes_on_the_results": {"known_limit": "Where our DFT code holds a lanthanide's 4f shell in the core, it uses pslibrary's PAW files with an added f projector. That projector was set by agreement with VASP, so a repeat in VASP isn't wholly independent. "}, "run_times": ["melt and quench of 2 cells with the learned potential PET-MAD, 64 runs (164 atoms): 1,977 to 4,476 s each on 4 vCPUs (AMD EPYC, Intel Xeon).", "r²SCAN relaxation in our DFT code, 128 runs (164 atoms): 141 to 1,120 s each on 16 vCPUs (AMD EPYC, Intel Xeon).", "HSE06 single point in our DFT code, 4 runs (164 atoms): 504 to 854 s each on 16 vCPUs (AMD EPYC, Intel Xeon)."]}